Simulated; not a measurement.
{"material": "amorphous SiO₂/largely crystalline HfO₂ with an oxide layer of 50% Gd and 50% La, at 10.9×10¹⁴ cations/cm²", "family": "thinner and thicker dipole layers between amorphous silica and largely crystalline hafnia", "design": {"dopant": "Gd", "codopant": "La", "share": 50, "cations": 12}, "added_cations_1e14_per_cm2": {"Gd": 5.44, "La": 5.44}, "method": "Learned potentials made this structure. NEP89 quenched the two films, and PET-MAD relaxed them, and then, with every mass set to 25 u, melted the middle of the stack at 5000 K, held it at 3200 K for 4.5 ps, cooled it to 1400 K in 9 ps and then to 100 K, and relaxed it. r²SCAN in VASP at 420 eV (PAW, Γ point, dipole correction) then relaxed it for up to 12 steps, towards 0.12 eV/Å. Atoms tagged 0 stayed where the potentials put them, and those tagged 2 moved as one body. A threshold shift is the vacuum step of a blank, which is the same stack with a layer of HfO₂, less this stack's. The learned potential is poor for open 4f shells, so it melted Y in place of Gd, and only the DFT relaxation tells the two apart. There Gd is trivalent, with its 4f electrons held in the core, so their levels are left out of the gap. Our DFT code has no PAW file of Eu, Gd or Yb with 4f in the core, so VASP calculated these cells. The undoped ones are our DFT code's. The blank's layer has as many cations as this one. What HSE06 adds to the blank is taken from a blank with eight. No cell was tested for whether bonds still join the silica to the hafnia.", "check_against_measurements": "At this dose the method failed its check. With La, Al and Y, mean shifts from the blank were 0.37 V off, where predicting no shift gives 0.29, though the three came out in the measured order. From the stack with no layer, which wasn't the check's zero, they were 0.20 V off. The measured values were interpolated or scaled from other doses, and the other elements and quantities are unchecked at this one. Measured with Gd alone, in other stacks: about −0.35 V from a cap of unknown dose, though +0.11 V without the gate's silicon overlayer (Caraveo-Frescas et al., Applied Physics Letters, 2012). Measured with La alone, in other stacks: −55 mV for each 10¹⁴/cm² (Suarez-Segovia et al., IEEE Electron Device Letters), and −0.35 V from a cap of unknown dose (Sato et al., VLSI Symposium 2008).", "limits": "There is no silicon channel, gate metal or fixed charge, and the layer was put at the interface by hand. The potentials have no explicit long-range electrostatics. PET-MAD's energies favour large dipoles more than r²SCAN's do, so it probably exaggerates differences between layers. The slab's free faces can set its gap. The melt's height is fixed by an assumed volume for each oxide, which the added thickness mostly repeats.", "note": "This is one small glass. Its step scatters from glass to glass by 0.6 to 1.2 V, depending on the layer, so only the mean of many is a prediction. A state's shares are of its weight inside VASP's PAW spheres, and another division would give other shares.", "zero_of_the_shifts": "The blank only adds HfO₂ to HfO₂, which should shift nothing, yet its vacuum step lies 0.41 ± 0.05 V from that of the stack with no layer, for an unknown cause. So the zero of these shifts is unsure by about that much, and those from the blank were mostly more negative than the measured ones.", "threshold_shift_of_all_cells_V": {"mean": -0.717, "standard_error": 0.077, "cells": 127, "mean_from_the_stack_with_no_layer": -0.307}, "r2SCAN": {"vacuum_step_hafnia_less_silica_eV": -0.215, "slab_gap_eV": 3.667, "highest_filled_state_shares": {"O": 0.95, "Si": 0.0, "Hf": 0.05, "Gd": 0.0, "La": 0.0}, "lowest_empty_state_shares": {"O": 0.25, "Si": 0.04, "Hf": 0.06, "Gd": 0.26, "La": 0.39}, "threshold_shift_V": -1.534, "largest_force_left_eV_per_angstrom": 0.291, "dopants": {"Gd": {"effective_coordination_number": 5.31, "oxygen_bond_angstrom": 2.287, "share_of_its_oxygens_on_Si": 0.52, "share_of_its_oxygens_on_Hf": 0.41}, "La": {"effective_coordination_number": 4.88, "oxygen_bond_angstrom": 2.409, "share_of_its_oxygens_on_Si": 0.62, "share_of_its_oxygens_on_Hf": 0.25}}, "Si_O_Si_bridges": 39, "oxygens_on_one_Si": 18, "O_O_bonds": 0}, "structure_from_the_learned_potentials": {"cell_angstrom": [10.5, 10.5, 31.0], "elements": "O Si O O O Si Si Si Si O O Si O O O O Si O O O O O O Si O Si O O O O O Si O O O O Si O O Si O O Si O Si Si O O O Si Si Si Si O Si Si O Si O O O Si Si O O O O O O O O O O Hf O O O Hf Hf Hf O O O Hf O O O O Hf Hf Hf Hf O Hf Hf O O O O O Hf Hf O O O Hf Hf Hf O O O O O O O Hf O O O O O O O Hf O O Hf Hf Hf O O Hf O O O O Hf O O O O O O Hf O O O O Gd Gd O Gd O O La La O O Gd La Gd Gd O La La O O O O O O La O O", "tags": "100111011111110000011000110101110111101010111000010100011101000001110001222211122121211111112122112221212221222211121112211212122111221122112212111111111111111111111111111111", "positions_angstrom": [[10.473, 6.937, 20.008], [4.524, 10.298, 5.891], [1.972, 4.996, 6.437], [4.765, 8.684, 11.903], [3.659, 3.913, 11.173], [7.747, 10.27, 13.174], [3.104, 3.962, 7.007], [2.743, 3.969, 12.59], [6.01, 9.19, 11.052], [1.159, 8.601, 10.038], [2.273, 5.97, 10.532], [7.946, 4.449, 14.465], [0.854, 0.468, 11.073], [9.593, 2.093, 11.91], [4.598, 0.019, 7.529], [3.506, 0.895, 5.228], [0.924, 6.164, 6.902], [7.426, 4.479, 6.284], [9.435, 8.549, 8.601], [6.11, 6.314, 12.557], [5.548, 9.451, 9.549], [1.912, 10.171, 6.833], [0.801, 6.593, 8.471], [9.848, 1.529, 6.235], [1.162, 3.621, 12.395], [10.349, 2.931, 13.113], [3.828, 8.836, 5.667], [9.167, 10.06, 12.35], [4.62, 3.964, 6.34], [6.682, 10.44, 11.836], [4.838, 6.109, 10.138], [10.483, 7.599, 9.465], [3.237, 8.404, 8.185], [0.985, 7.32, 16.043], [0.347, 2.072, 14.395], [7.395, 5.503, 10.463], [1.906, 9.798, 10.777], [7.57, 10.186, 7.484], [10.417, 7.768, 13.694], [2.565, 8.672, 6.711], [8.101, 3.701, 15.876], [9.697, 3.078, 6.642], [0.36, 8.513, 15.127], [6.987, 7.902, 10.887], [6.178, 6.405, 10.974], [2.15, 1.126, 6.111], [9.974, 0.565, 7.548], [9.91, 5.659, 6.518], [6.497, 2.114, 6.871], [3.5, 5.134, 9.995], [7.138, 0.727, 6.301], [9.738, 0.631, 11.242], [8.919, 4.444, 6.99], [8.658, 4.427, 8.608], [4.135, 9.626, 8.814], [7.337, 4.151, 9.554], [3.177, 10.34, 9.945], [3.792, 9.176, 13.107], [6.092, 4.233, 8.486], [2.344, 9.067, 12.207], [2.488, 2.455, 7.007], [8.942, 10.105, 8.366], [6.124, 3.7, 6.943], [1.508, 7.546, 6.228], [8.492, 1.073, 5.456], [7.046, 2.944, 10.567], [8.933, 0.308, 9.863], [9.955, 6.996, 10.888], [3.309, 4.565, 8.472], [6.03, 0.002, 5.355], [0.724, 1.404, 5.378], [7.443, 8.852, 13.872], [3.632, 2.793, 23.954], [5.382, 3.909, 24.235], [0.136, 5.32, 23.754], [5.376, 5.28, 25.704], [1.987, 6.71, 21.574], [7.097, 0.317, 21.639], [7.158, 5.598, 21.659], [7.135, 1.326, 25.345], [7.133, 0.07, 23.763], [6.523, 3.936, 13.831], [1.881, 0.03, 25.717], [5.434, 2.93, 20.473], [7.13, 8.044, 23.946], [5.417, 9.421, 21.988], [1.863, 9.448, 22.097], [3.596, 9.313, 20.131], [1.755, 8.268, 20.329], [3.658, 0.302, 21.593], [0.117, 5.498, 21.615], [3.932, 5.167, 18.271], [3.621, 5.32, 23.754], [8.915, 2.817, 20.296], [8.886, 3.908, 24.238], [8.879, 5.283, 25.705], [1.965, 1.421, 21.696], [5.434, 4.204, 22.104], [8.888, 0.031, 25.715], [5.383, 0.031, 25.718], [5.38, 9.161, 24.245], [3.706, 5.597, 21.647], [3.629, 0.069, 23.761], [4.144, 6.6, 19.687], [0.135, 2.793, 23.956], [3.626, 6.571, 25.339], [1.883, 3.911, 24.242], [0.177, 0.383, 21.612], [0.134, 0.071, 23.757], [0.129, 8.045, 23.949], [5.386, 2.473, 25.765], [1.875, 7.724, 25.769], [8.848, 1.415, 21.819], [1.971, 7.693, 18.424], [6.986, 1.65, 19.988], [3.634, 1.324, 25.345], [5.4, 6.747, 21.844], [8.919, 4.161, 22.075], [7.208, 6.947, 20.026], [1.885, 2.473, 25.772], [5.38, 7.721, 25.767], [3.966, 1.569, 19.845], [7.34, 0.066, 16.867], [7.128, 6.574, 25.334], [3.636, 0.404, 16.549], [7.125, 5.319, 23.75], [5.467, 8.153, 20.213], [8.881, 9.161, 24.241], [0.135, 1.322, 25.345], [0.055, 9.427, 20.172], [5.411, 3.789, 18.187], [8.847, 8.162, 20.563], [7.137, 2.794, 23.951], [8.876, 7.723, 25.766], [5.438, 8.692, 18.072], [1.818, 4.23, 22.048], [1.878, 9.161, 24.242], [3.628, 8.044, 23.955], [5.373, 1.487, 21.964], [8.722, 6.445, 17.535], [1.879, 5.281, 25.716], [8.884, 2.474, 25.772], [8.833, 9.413, 22.133], [0.128, 6.575, 25.339], [4.005, 0.224, 13.446], [3.87, 8.058, 14.254], [8.732, 2.831, 18.227], [7.207, 4.228, 20.139], [8.441, 7.21, 12.775], [7.538, 4.573, 17.902], [10.444, 4.308, 19.989], [1.407, 6.945, 12.161], [2.774, 5.482, 13.206], [7.836, 6.074, 14.62], [8.924, 1.448, 16.268], [4.829, 5.751, 14.371], [3.742, 4.176, 20.202], [0.065, 1.652, 19.975], [0.449, 6.162, 17.929], [7.622, 8.264, 16.483], [1.832, 2.982, 20.108], [2.549, 1.12, 14.839], [1.558, 9.645, 14.99], [5.844, 2.307, 12.418], [3.212, 8.477, 16.676], [2.08, 4.552, 18.029], [9.598, 9.285, 15.829], [4.42, 6.198, 16.584], [7.207, 9.467, 20.075], [9.266, 4.124, 13.5], [7.559, 1.144, 13.948], [5.44, 0.503, 18.088], [3.533, 2.987, 13.613], [8.884, 6.718, 21.976]]}, "structure_after_r2SCAN": {"cell_angstrom": [10.5, 10.5, 31.0], "elements": "O Si O O O Si Si Si Si O O Si O O O O Si O O O O O O Si O Si O O O O O Si O O O O Si O O Si O O Si O Si Si O O O Si Si Si Si O Si Si O Si O O O Si Si O O O O O O O O O O Hf O O O Hf Hf Hf O O O Hf O O O O Hf Hf Hf Hf O Hf Hf O O O O O Hf Hf O O O Hf Hf Hf O O O O O O O Hf O O O O O O O Hf O O Hf Hf Hf O O Hf O O O O Hf O O O O O O Hf O O O O Gd Gd O Gd O O La La O O Gd La Gd Gd O La La O O O O O O La O O", "tags": "100111011111110000011000110101110111101010111000010100011101000001110001222211122121211111112122112221212221222211121112211212122111221122112212111111111111111111111111111111", "positions_angstrom": [[10.601, 7.153, 19.794], [4.524, 10.298, 5.891], [1.972, 4.996, 6.437], [4.767, 8.635, 11.746], [3.636, 3.926, 11.073], [7.791, 10.189, 13.087], [3.104, 3.962, 7.007], [2.721, 3.895, 12.466], [6.066, 9.078, 10.94], [1.142, 8.723, 9.888], [2.355, 6.105, 10.531], [7.885, 4.328, 14.264], [0.871, 0.555, 11.022], [9.53, 2.125, 11.81], [4.598, 0.019, 7.529], [3.506, 0.895, 5.228], [0.924, 6.164, 6.902], [7.426, 4.479, 6.284], [9.435, 8.549, 8.601], [6.026, 6.357, 12.496], [5.577, 9.403, 9.463], [1.912, 10.171, 6.833], [0.801, 6.593, 8.471], [9.848, 1.529, 6.235], [1.141, 3.589, 12.214], [10.32, 2.969, 12.97], [3.828, 8.836, 5.667], [9.249, 10.068, 12.325], [4.62, 3.964, 6.34], [6.764, 10.302, 11.724], [4.89, 6.078, 10.018], [10.512, 7.624, 9.461], [3.237, 8.404, 8.185], [1.089, 7.333, 15.895], [0.307, 2.118, 14.256], [7.385, 5.309, 10.59], [1.888, 9.864, 10.689], [7.57, 10.186, 7.484], [10.345, 7.747, 13.674], [2.565, 8.672, 6.711], [8.036, 3.504, 15.621], [9.697, 3.078, 6.642], [0.359, 8.521, 15.062], [7.023, 7.781, 10.75], [6.185, 6.321, 10.92], [2.15, 1.126, 6.111], [9.974, 0.565, 7.548], [9.91, 5.659, 6.518], [6.497, 2.114, 6.871], [3.504, 5.182, 9.957], [7.138, 0.727, 6.301], [9.748, 0.652, 11.202], [8.919, 4.444, 6.99], [8.658, 4.427, 8.608], [4.135, 9.626, 8.814], [7.343, 4.05, 9.542], [3.203, 10.402, 9.911], [3.798, 9.123, 12.944], [6.092, 4.233, 8.486], [2.336, 9.114, 12.091], [2.488, 2.455, 7.007], [8.942, 10.105, 8.366], [6.124, 3.7, 6.943], [1.508, 7.546, 6.228], [8.492, 1.073, 5.456], [7.051, 2.745, 10.415], [8.932, 0.305, 9.846], [10.035, 7.021, 10.894], [3.309, 4.565, 8.472], [6.03, 0.002, 5.355], [0.724, 1.404, 5.378], [7.492, 8.77, 13.784], [3.766, 3.019, 23.654], [5.516, 4.136, 23.936], [0.27, 5.546, 23.454], [5.51, 5.506, 25.405], [2.15, 6.896, 21.266], [7.235, 0.524, 21.358], [7.291, 5.798, 21.373], [7.269, 1.553, 25.045], [7.267, 0.296, 23.463], [6.5, 3.843, 13.547], [2.015, 0.256, 25.417], [5.58, 3.11, 20.22], [7.264, 8.27, 23.646], [5.538, 9.63, 21.707], [1.987, 9.628, 21.806], [3.722, 9.495, 19.85], [1.872, 8.458, 20.064], [3.781, 0.486, 21.318], [0.254, 5.701, 21.348], [4.079, 5.285, 18.076], [3.755, 5.546, 23.454], [9.046, 3.021, 20.042], [9.02, 4.134, 23.939], [9.013, 5.509, 25.406], [2.089, 1.582, 21.426], [5.592, 4.41, 21.819], [9.022, 0.257, 25.415], [5.517, 0.257, 25.419], [5.514, 9.387, 23.946], [3.864, 5.802, 21.381], [3.763, 0.295, 23.462], [4.356, 6.744, 19.443], [0.269, 3.019, 23.656], [3.76, 6.798, 25.039], [2.017, 4.137, 23.942], [0.29, 0.568, 21.33], [0.268, 0.297, 23.458], [0.263, 8.271, 23.649], [5.52, 2.699, 25.465], [2.009, 7.95, 25.469], [8.971, 1.624, 21.547], [2.157, 7.698, 18.232], [7.135, 1.853, 19.726], [3.768, 1.55, 25.045], [5.543, 6.959, 21.608], [9.056, 4.375, 21.776], [7.334, 7.156, 19.776], [2.019, 2.699, 25.472], [5.514, 7.947, 25.467], [4.093, 1.75, 19.6], [7.371, 0.165, 16.694], [7.262, 6.8, 25.035], [3.651, 0.426, 16.372], [7.259, 5.545, 23.45], [5.599, 8.334, 19.984], [9.015, 9.387, 23.942], [0.269, 1.548, 25.046], [0.184, 9.628, 19.868], [5.477, 3.839, 17.935], [8.971, 8.356, 20.312], [7.271, 3.02, 23.652], [9.01, 7.949, 25.466], [5.536, 8.815, 17.831], [1.937, 4.438, 21.767], [2.012, 9.387, 23.942], [3.762, 8.27, 23.655], [5.506, 1.681, 21.684], [8.798, 6.535, 17.334], [2.013, 5.507, 25.416], [9.018, 2.7, 25.472], [8.983, 9.633, 21.841], [0.262, 6.801, 25.039], [4.075, 0.141, 13.344], [3.72, 7.924, 14.007], [8.935, 3.008, 17.981], [7.324, 4.418, 19.847], [8.458, 7.052, 12.718], [7.614, 4.645, 17.564], [10.583, 4.534, 19.699], [1.493, 6.955, 12.282], [2.738, 5.346, 13.204], [7.695, 5.922, 14.562], [9.061, 1.42, 16.16], [4.846, 5.634, 14.264], [3.903, 4.357, 19.97], [0.175, 1.844, 19.729], [0.523, 6.184, 17.789], [7.56, 8.317, 16.43], [1.98, 3.154, 19.841], [2.523, 1.097, 14.678], [1.536, 9.649, 14.82], [5.824, 2.116, 12.279], [3.301, 8.505, 16.475], [2.264, 4.64, 17.785], [9.633, 9.286, 15.814], [4.669, 6.308, 16.415], [7.325, 9.655, 19.816], [9.263, 4.205, 13.329], [7.523, 1.073, 13.813], [5.452, 0.655, 17.846], [3.522, 2.858, 13.416], [9.005, 6.92, 21.704]]}, "run_times": ["melt and quench of 2 cells with the learned potential PET-MAD, 64 runs (174 atoms): 2,532 to 4,941 s each on 4 vCPUs (AMD EPYC, Intel Xeon).", "r²SCAN relaxation in VASP, 127 runs (174 atoms): 2,236 to 8,205 s each on 16 vCPUs (AMD EPYC, Intel Xeon).", "HSE06 single point in VASP, 4 runs (174 atoms): 1,864 to 2,504 s each on 16 vCPUs (AMD EPYC, Intel Xeon)."]}